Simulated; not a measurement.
{"formula": "C21H14N2O2", "space_group": "P-1", "property": "effective masses", "method": {"name": "r²SCAN+rVV10 without spin–orbit coupling or phonons, as the bare bands' conductivity masses, averaged over each edge's carriers at 300 K", "program": "The DFT code and BoltzTraP2 26.3.1"}, "notes": ["A carrier's mass is the harmonic mean over directions.", "The distance to the next band is the least at one k-point, among the states within 0.1 eV of the edge.", "A density-of-states mass gives the effective density of states at 300 K, and can lie under the conductivity mass where a band isn't parabolic.", "Coordinates of k are in the reciprocal axes of the conventional cell."], "caution": "The crystal's structure or ground state is in some doubt; see the notes after the results.", "structure": {"cell": {"a": 8.212, "b": 8.629, "c": 11.226, "alpha": 76.77, "beta": 83.88, "gamma": 75.1}, "sites": [["C", "2i", -0.0045, 0.2876, 0.0636], ["C", "2i", 0.0427, 0.7202, 0.8115], ["C", "2i", 0.0783, 0.2906, 0.2603], ["C", "2i", 0.1525, 0.3047, 0.0099], ["C", "2i", 0.1665, 0.7045, 0.4155], ["C", "2i", 0.1844, 0.862, 0.384], ["C", "2i", 0.2225, 0.4349, 0.5516], ["C", "2i", 0.2356, 0.3152, 0.208], ["C", "2i", 0.2493, 0.5923, 0.5168], ["C", "2i", 0.2719, 0.3193, 0.082], ["C", "2i", 0.2872, 0.9134, 0.4529], ["C", "2i", 0.2708, 0.1609, 0.682], ["C", "2i", 0.3004, 0.3208, 0.6502], ["C", "2i", 0.3603, 0.6412, 0.5842], ["C", "2i", 0.3738, 0.8066, 0.5487], ["C", "2i", 0.3551, 0.0446, 0.7734], ["C", "2i", 0.4171, 0.3638, 0.7165], ["C", "2i", 0.4338, 0.4407, 0.2471], ["C", "2i", 0.4458, 0.525, 0.6833], ["C", "2i", 0.4943, 0.763, 0.1918], ["C", "2i", 0.475, 0.0837, 0.8355], ["H", "2i", 0.0522, 0.2826, 0.3578], ["H", "2i", 0.0907, 0.6616, 0.3626], ["H", "2i", 0.1221, 0.9465, 0.3059], ["H", "2i", 0.1654, 0.7344, 0.7725], ["H", "2i", 0.1403, 0.3996, 0.4987], ["H", "2i", 0.178, 0.3085, 0.9129], ["H", "2i", 0.1816, 0.133, 0.6304], ["H", "2i", 0.3011, 0.0387, 0.428], ["H", "2i", 0.3332, 0.9224, 0.7978], ["H", "2i", 0.3952, 0.3318, 0.0419], ["H", "2i", 0.3971, 0.7427, 0.1438], ["H", "2i", 0.4088, 0.5219, 0.1575], ["H", "2i", 0.4548, 0.8479, 0.5978], ["H", "2i", 0.4533, 1.0103, 0.0952], ["O", "2i", 0.0959, 0.724, 0.1205], ["O", "2i", 0.2777, 0.7118, 0.9659], ["N", "2i", 0.1332, 0.7175, 0.0124], ["N", "2i", 0.3484, 0.3307, 0.2852]], "relaxed_in": "r²SCAN+rVV10", "starting_structure": "a measured one from the Crystallography Open Database"}, "values": {"electron_mass_mₑ": 5.4, "electron_masses_by_direction_mₑ": {"at 20° from [101]": 2.7, "at 11° from [10−1]": 6.4, "at 11° from the normal to the ac plane": 31}, "electron_density_of_states_mass_mₑ": 4.9, "effective_density_of_conduction_states_at_300_K_per_cm3": 2.7e+20, "conduction_bottom_at": "zone-boundary point k = (0.5, 0.5, 0.5)", "distance_to_the_next_conduction_band_eV": 0.01, "hole_mass_mₑ": 4.3, "hole_masses_by_direction_mₑ": {"at 2° from b": 2.2, "at 17° from [1−11]": 6.3, "at 24° from [10−1]": 13}, "hole_density_of_states_mass_mₑ": 3.6, "effective_density_of_valence_states_at_300_K_per_cm3": 1.7e+20, "valence_top_at": "zone-boundary point k = (0.5, 0.5, 0)", "distance_to_the_next_valence_band_eV": 0.08}, "ground_state": {"method": "r²SCAN+rVV10", "program": "dft", "energy_above_hull_meV_per_atom": 289, "magnetic_order": "none"}, "notes_on_the_results": {"notes": ["The remaining notes are on the crystal's structure and ground state.", "Its volume ends 7% smaller than in the measured structure from which it began. The calculation leaves out thermal and zero-point expansion.", "In our tests on crystals of molecules, so narrow a gap in r²SCAN+rVV10 was typically 25 to 40% narrower than HSE06's, which may itself be too narrow."], "on_the_method": {"known_error": "We have no test on crystals of molecules or on bands as narrow as its electrons' and holes', whose masses depend strongly on the functional, and whose real carriers often hop as small polarons."}}, "run_times": {"this_property": ["r²SCAN+rVV10 single point with band energies, 5 runs (78 atoms, 18 k-points): from 22 s (bands at 38 k-points) to 69 s (bands at 320 k-points) on 16 vCPUs (AMD EPYC), summing to 4.0 min.", "BoltzTraP2, band interpolation and Boltzmann transport (78 atoms, 4 bands, 487 irreducible k-points): 3 s on 4 vCPUs (AMD EPYC).", "Together these used 64 vCPU-minutes."]}}